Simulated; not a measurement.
{"title": "On InF₃(01-12), BCl₃ hands one Cl to one In atom, and leaves with one of the surface's halogen atoms", "sort": "barrier of a ligand exchange", "process": "A model of a step in thermal atomic layer etching. Materials and reagents are varied systematically, so this pair needn't be a known or workable etch.", "equation": "F* + BCl₃ → Cl* + BFCl₂", "notation": "A star marks what is bound to the surface. Each gas is the one written molecule, though some would condense or form dimers, as those of Al and Ga do strongly.", "surface": "InF₃(01-12). The reacting atom is one of the top In atoms, chosen for its low coordination. It starts with 6 F as neighbours, of which no F is terminal. Only paths that hand the ligand to that atom were searched.", "series": [{"series": "On fluorides and fluorinated surfaces, BCl₃ hands one Cl to a metal atom, and leaves with one of the surface's halogen atoms", "what_changes": "the surface", "here": "InF₃(01-12)"}, {"series": "On InF₃(01-12), a reagent hands one Cl to one In atom, and leaves with one of the surface's halogen atoms", "what_changes": "the reagent", "here": "BCl₃"}, {"series": "On InF₃(01-12), MCl₃ hands one Cl to one In atom, and leaves with one of the surface's halogen atoms", "what_changes": "the central atom M", "here": "B"}, {"series": "On InF₃(01-12), a compound of B hands one Cl to one In atom, and leaves with one of the surface's halogen atoms", "what_changes": "the ligands that stay", "here": "BCl₃"}, {"series": "On InF₃(01-12), BCl₃ hands one Cl after another to one In atom", "what_changes": "the number that the atom has already", "here": 0}, {"series": "On InF₃(01-12), BL₃ hands one L to one In atom, and leaves with one of the surface's halogen atoms", "what_changes": "the ligand L", "here": "Cl"}], "method": {"slab": "The slab was cut from the crystal, at r²SCAN+rVV10's lattice, as a stoichiometric and nonpolar one whose ending the learned potential PET-MAD chose. Both its sides were relaxed in r²SCAN+rVV10 before its lowest atoms were held. As it relaxed, the face rebuilt itself, so that its top octahedra share edges in pairs, and none has a terminal F. For this record DFT relaxed all but the 24 held atoms of the slab's 96 (In₂₄F₇₂), in a periodic cell of 11.46 by 11.74 Å at 61° (1.17 nm²) that is 27.5 Å high.", "dft": "Plane-wave PAW DFT, with a cutoff of 570 eV (around which the plane waves fade out), the Γ point alone, Gaussian smearing of 0.02 eV and a dipole correction. Each gas is one molecule in a box, at the same cutoff. Structures were converged on r²SCAN+rVV10's own forces, to 0.03 eV/Å unless a doubt says otherwise, by our optimiser, in which a learned potential only chooses the next point. Each energy is then a single point with a search for lower electronic states, magnetic ones included. The values in HSE06-D3(BJ), rev-vdW-DF2, RPBE and ωB97M-V are such single points on r²SCAN+rVV10's structures, and not those methods' own minima or saddles. RPBE has no dispersion term, so can put a state that dispersion binds, as it does a large adsorbed molecule, far too high.", "search": "Paths were searched with the potential PET-MAD (PET-MAD-S 1.6, learned from r²SCAN without spin), with D3(BJ) added. From 48 choices of reacting atoms it relaxed 202 poses with the bonds half made, tried to climb from 30 of them to saddles, and drove the bonds from 20 other starts, and found 27 paths, repeats included. The choices were of these sorts: B goes to a bridging F of the same In atom; B goes to a bridging F that isn't bonded to that In atom. 6 of the lowest paths were then tried in DFT. The record gives one that runs downhill from the gas if there is one, and otherwise the lowest, preferring those without side reactions. Each saddle has a negative curvature in DFT, and was followed down on both sides. A lower path, or another reaction altogether, may exist. Any barrier between the gas and the path's start wasn't searched for in DFT. Where a path's products lie above its saddle, it was ranked mostly by their energy in the potential. The potential also searched for deeper bound states, from about 30 starts in which the ligand had already passed.", "zero_point_terms": "They are harmonic, from the vibrations of 12 atoms at and around the reacting bonds, with all the others held.", "warnings": "The optimiser's points go through the program's interface for dynamics, which can warn of a trajectory's energy whenever the search jumps to an unrelated structure. A real change of electronic state at a given structure shows against its single point, and is then listed as a doubt."}, "known_errors": ["This sort missed our check against the temperatures at which chlorosilanes begin to exchange Cl for F on fluoride powders, which tests only an order. Over 14 cases, the path's highest point over the free reagent in r²SCAN+rVV10 put 16 of 22 like pairs (73%) in the measured order, where the mark was 75% and chance gives 50%. No other reagent or sort of surface was tested. Si(CH₃)₄, which doesn't react, lay above SiCl₄ on 5 of the 5 fluorides that have both values, where the mark was 5 of 6. No single step's measured barrier was found.", "A search with twice the effort and another seed led DFT to a highest saddle or a product over 0.1 eV lower in 8 of 28 repeated cases (by up to 1.19 eV), and to another sort of outcome in 3. On bare oxides alone, it found a lower one in 4 of 7. A finer k-mesh changed 14 cases' energies by 0.003 eV on average (0.4% of their mean size), and by at most 0.01.", "Molecules and crystals passed our check of the changes between like cases, against measured or tabulated enthalpies, which include the vibrations that these energies lack. r²SCAN+rVV10's mean errors, with their shares of the enthalpies' mean size, were 0.17 eV (5%) for 19 sublimations of halides, 0.10 eV (9%) for 13 gaseous dimers and adducts, 0.31 eV (33%) for 9 gas reactions that each exchange two to four F for Cl (half of it from InF₃ alone) and 0.33 eV (35%) for 4 reactions that form gaseous acetylacetonates. In the first two groups its values mostly lie above the enthalpies. On r²SCAN+rVV10's structures the four shares were 4, 8, 50 and 52% in HSE06-D3(BJ); 11, 10, 39 and 46% in rev-vdW-DF2; 43, 42, 41 and 53% in RPBE; 4, 5, 35 and 24% in ωB97M-V.", "Energies are electronic ones, extrapolated to no smearing, with no zero-point, thermal or entropy terms and no spin–orbit coupling. They hold for this slab and coverage, and the slab's size wasn't varied for this case."], "doubts": ["Some of these results are doubtful; see the notes after them."], "reacting_bonds": {"site_and_mechanism": "B goes to a bridging F of the same In atom", "bonds_to_form": ["Cl100–In22", "B97–F91"], "bonds_to_break": ["B97–Cl100"], "bonds_free_to_break_or_stay": ["F91–In22"]}, "outcome": "Two saddles were found on the path. This path's largest rise is from intermediate 2 to the products apart. Off this path, a larger rise is the leaving molecule's desorption (with any later settling of the surface), after the exchange, from the most strongly bound state that a separate search found.", "values": [{"quantity": "barrier", "definition": "The energy of saddle 2 less that of intermediate 1. It's the path's largest rise from a minimum to a later saddle.", "eV": {"r²SCAN+rVV10": 0.15, "HSE06-D3(BJ)": 0.17, "rev-vdW-DF2": 0.13, "RPBE": 0.03, "ωB97M-V": 0.12}, "agreement": "The slab's 4 methods with dispersion span 0.05 eV, or 33% of r²SCAN+rVV10's value.", "zero_point_term_to_add_eV": {"r²SCAN+rVV10": 0.0}}, {"quantity": "saddle's energy from the gas", "definition": "The energy of saddle 1 less that of the reactants apart. It's negative where the saddle lies below the gas's level.", "eV": {"r²SCAN+rVV10": -0.39, "HSE06-D3(BJ)": -0.35, "rev-vdW-DF2": -0.25, "RPBE": 0.36, "ωB97M-V": -0.38}, "agreement": "The slab's 4 methods with dispersion agree on the sign, and span 0.14 eV, or 36% of r²SCAN+rVV10's value. RPBE, without dispersion, has the opposite sign to r²SCAN+rVV10.", "zero_point_term_to_add_eV": {"r²SCAN+rVV10": 0.0}}, {"quantity": "reverse barrier", "definition": "The energy of saddle 1 less that of intermediate 2. It's the largest such rise on the way back from the path's end. Each method takes its own largest such value, among the sound states that it calculated, so in RPBE and ωB97M-V it's from the path's end to saddle 1.", "eV": {"r²SCAN+rVV10": 0.87, "HSE06-D3(BJ)": 0.91, "rev-vdW-DF2": 0.87, "RPBE": 0.89, "ωB97M-V": 0.88}, "agreement": "The slab's 4 methods with dispersion span 0.04 eV, or 5% of r²SCAN+rVV10's value.", "zero_point_term_to_add_eV": {"r²SCAN+rVV10": -0.03}}, {"quantity": "largest rise", "definition": "Each method's own largest rise from one state to a later one, between the reactants and the products, among the path's states that it calculated. In r²SCAN+rVV10 it's from intermediate 2 to the products apart.", "eV": {"r²SCAN+rVV10": 0.33, "HSE06-D3(BJ)": 0.28, "rev-vdW-DF2": 0.22, "RPBE": 0.36, "ωB97M-V": 0.31}, "agreement": "The slab's 4 methods with dispersion span 0.11 eV, or 33% of r²SCAN+rVV10's value.", "zero_point_term_to_add_eV": {"r²SCAN+rVV10": -0.01}}, {"quantity": "adsorption energy", "definition": "The energy of the adsorbed complex less that of the reactants apart. It's negative where the gas binds. That state is a chemically bound adduct, with B97–F89 formed. Only places near the reacting sites were searched.", "eV": {"r²SCAN+rVV10": -1.2, "HSE06-D3(BJ)": -1.23, "rev-vdW-DF2": -1.02, "RPBE": -0.3, "ωB97M-V": -1.2}, "agreement": "The slab's 4 methods with dispersion agree on the sign, and span 0.21 eV, or 17% of r²SCAN+rVV10's value. RPBE, without dispersion, has the same sign as r²SCAN+rVV10.", "zero_point_term_to_add_eV": {"r²SCAN+rVV10": 0.03}}, {"quantity": "reaction energy", "definition": "The energy of the products apart less that of the reactants apart. It's negative where the step releases energy. The surface after was relaxed from this path's end, and may not be in its lowest form.", "eV": {"r²SCAN+rVV10": -0.92, "HSE06-D3(BJ)": -0.98, "rev-vdW-DF2": -0.9, "RPBE": -0.75, "ωB97M-V": -0.95}, "agreement": "The slab's 4 methods with dispersion agree on the sign, and span 0.08 eV, or 9% of r²SCAN+rVV10's value. RPBE, without dispersion, has the same sign as r²SCAN+rVV10.", "zero_point_term_to_add_eV": {"r²SCAN+rVV10": 0.02}}, {"quantity": "reaction energy before anything leaves", "definition": "The energy of the path's end less that of the reactants apart.", "eV": {"r²SCAN+rVV10": -1.25, "HSE06-D3(BJ)": -1.27, "rev-vdW-DF2": -1.11, "RPBE": -0.53, "ωB97M-V": -1.26}, "agreement": "The slab's 4 methods with dispersion agree on the sign, and span 0.16 eV, or 13% of r²SCAN+rVV10's value. RPBE, without dispersion, has the same sign as r²SCAN+rVV10.", "zero_point_term_to_add_eV": {"r²SCAN+rVV10": 0.03}}, {"quantity": "desorption energy of what leaves", "definition": "The energy of the products apart less that of the path's end. It includes the surface's relaxation afterwards, and no barrier to it was searched for.", "eV": {"r²SCAN+rVV10": 0.33, "HSE06-D3(BJ)": 0.28, "rev-vdW-DF2": 0.21, "RPBE": -0.23, "ωB97M-V": 0.31}, "agreement": "The slab's 4 methods with dispersion agree on the sign, and span 0.12 eV, or 36% of r²SCAN+rVV10's value. RPBE, without dispersion, has the opposite sign to r²SCAN+rVV10.", "zero_point_term_to_add_eV": {"r²SCAN+rVV10": -0.01}}, {"quantity": "energy of the deepest bound state that a separate search found", "definition": "From the reactants apart. The potential proposed it, and DFT relaxed it. The way into it wasn't calculated. In it the exchange is done, and the molecule that is to leave is still adsorbed. It has the bonds In9–Cl98 2.48, In22–Cl100 2.53, In24–Cl100 2.52, F91–B97 1.33, F92–B97 1.43, B97–Cl98 2.07 and B97–Cl99 1.79 Å.", "eV": {"r²SCAN+rVV10": -2.17, "HSE06-D3(BJ)": -2.22, "rev-vdW-DF2": -1.97, "RPBE": -1.15, "ωB97M-V": -2.16}, "agreement": "The slab's 4 methods with dispersion agree on the sign, and span 0.25 eV, or 12% of r²SCAN+rVV10's value. RPBE, without dispersion, has the same sign as r²SCAN+rVV10."}, {"quantity": "rise from that state", "definition": "The energy of the leaving gas and the surface after the step, less that state's. It is the leaving molecule's desorption (with any later settling of the surface), after the exchange, from the most strongly bound state that a separate search found. It matters only if the molecule reaches that state. The other values count from the path's own states.", "eV": {"r²SCAN+rVV10": 1.25, "HSE06-D3(BJ)": 1.24, "rev-vdW-DF2": 1.06, "RPBE": 0.4, "ωB97M-V": 1.21}, "agreement": "The slab's 4 methods with dispersion span 0.19 eV, or 15% of r²SCAN+rVV10's value."}], "rate_constants": {"about": "log₁₀ of rates in s⁻¹ over one saddle at one site, by harmonic transition-state theory. Each takes its method's energies, and r²SCAN+rVV10's quantum vibrations of the atoms that the zero-point terms cover, with those under 50 cm⁻¹ raised to that. The spread is that of the methods with dispersion. It isn't the whole error, since tunnelling, other paths, anharmonic motion and the other atoms' entropy are left out. None is given where a barrier is too low for the theory, or from a molecule that the method binds by under 3kT. They haven't been checked against measurements, and aren't rates of growth or etching.", "tables": [{"of": "From the gas over saddle 1. It's for a free site and an ideal gas at 1 Torr, and holds while adsorbed molecules mostly desorb again. None is given where they would mostly fill the site.", "rates": [{"celsius": 150, "log10_per_second": {"r²SCAN+rVV10": null, "HSE06-D3(BJ)": null, "rev-vdW-DF2": 3.8, "RPBE": -3.4, "ωB97M-V": null}}, {"celsius": 250, "log10_per_second": {"r²SCAN+rVV10": null, "HSE06-D3(BJ)": 4.4, "rev-vdW-DF2": 3.4, "RPBE": -2.5, "ωB97M-V": null}}, {"celsius": 350, "log10_per_second": {"r²SCAN+rVV10": 4.3, "HSE06-D3(BJ)": 4.0, "rev-vdW-DF2": 3.2, "RPBE": -1.8, "ωB97M-V": 4.2}, "spread_in_decades": 1.1}]}, {"of": "From intermediate 1 over saddle 2. The molecule can desorb instead, so this doesn't rank gases by how readily they react. Another stretch of the step rises by more than this barrier, so the whole step can be slower.", "rates": [{"celsius": 150, "log10_per_second": {"r²SCAN+rVV10": 11.4, "HSE06-D3(BJ)": 11.1, "rev-vdW-DF2": 11.6, "RPBE": null, "ωB97M-V": 11.7}, "spread_in_decades": 0.6}, {"celsius": 250, "log10_per_second": {"r²SCAN+rVV10": 11.7, "HSE06-D3(BJ)": 11.5, "rev-vdW-DF2": 11.9, "RPBE": null, "ωB97M-V": 12.0}, "spread_in_decades": 0.5}, {"celsius": 350, "log10_per_second": {"r²SCAN+rVV10": 12.0, "HSE06-D3(BJ)": 11.8, "rev-vdW-DF2": 12.1, "RPBE": null, "ωB97M-V": null}}]}, {"of": "Backwards from intermediate 2 over saddle 1. The molecule can desorb instead, so this doesn't rank gases by how readily they react.", "rates": [{"celsius": 150, "log10_per_second": {"r²SCAN+rVV10": 1.7, "HSE06-D3(BJ)": 1.3, "rev-vdW-DF2": 1.7, "RPBE": null, "ωB97M-V": 1.7}, "spread_in_decades": 0.4}, {"celsius": 250, "log10_per_second": {"r²SCAN+rVV10": 3.6, "HSE06-D3(BJ)": 3.3, "rev-vdW-DF2": 3.6, "RPBE": null, "ωB97M-V": 3.6}, "spread_in_decades": 0.3}, {"celsius": 350, "log10_per_second": {"r²SCAN+rVV10": 4.9, "HSE06-D3(BJ)": 4.6, "rev-vdW-DF2": 4.9, "RPBE": null, "ωB97M-V": 4.9}, "spread_in_decades": 0.3}]}]}, "notes": ["The lowest adsorbed complex that was found, at -1.20 eV in r²SCAN+rVV10, is another form of intermediate 1, so that minimum counts only for the adsorption energy.", "Where two minima follow each other on the path, the saddle between them wasn't located. They can differ in conformation or in bonding.", "The potential also found a route to the products apart with no saddle, whose top it puts at -0.4 eV, so the gas may be able to leave without crossing this one."], "states": {"about": "All of these are r²SCAN+rVV10's, unless a key names another method. An atom's number is its place in the cell, and a bonded neighbour is any atom within about 1.3 times the sum of the covalent radii, which at a saddle can be a mere contact. Energies count from the surface before the step, with any arriving gas far away. An imaginary wavenumber is from DFT's curvature along a direction that the optimiser's model gave, so its size is a lower limit. Stiff vibrations are the harmonic ones above 1300 cm⁻¹, of the atoms around the reacting bonds alone. A slab's gap and edges are those of the whole thin slab at its k-points, surface states and underside included, so they aren't the material's own. Where a molecule has no bound empty level, its LUMO is a state of its box. The dipole is the whole cell's, and is positive where its positive end is on top.", "in_order": [{"state": "the surface before the step", "is": "a minimum", "lengths_Å": {"F91–In22": 2.13}, "bonded_neighbours_Å": {"In22": "F41 2.08, F42 2.08, F74 2.09, F86 2.09, F88 2.10, F91 2.13", "F91": "In24 2.12, In22 2.13"}, "bader_charges_e": {"In22": 2.23, "F91": -0.73}, "gap_eV": {"r²SCAN+rVV10": 4.74, "HSE06-D3(BJ)": 6.19}, "band_edges_from_the_vacuum_eV": {"r²SCAN+rVV10": {"highest_filled": -9.61, "lowest_empty": -4.86}, "HSE06-D3(BJ)": {"highest_filled": -10.72, "lowest_empty": -4.54}}, "dipole_e_Å": -0.01}, {"state": "the arriving gas", "is": "a molecule of BCl₃", "lengths_Å": {"B97–Cl100": 1.74}, "bonded_neighbours_Å": {"B97": "Cl98 1.74, Cl99 1.74, Cl100 1.74", "Cl100": "B97 1.74"}, "bader_charges_e": {"B97": 2.12, "Cl100": -0.71}, "homo_lumo_gap_eV": {"r²SCAN+rVV10": 5.6, "HSE06-D3(BJ)": 6.52}}, {"state": "the adsorbed complex", "is": "a minimum off the path, the lowest that was found with the gas whole, which may lie at another site", "energy_eV": -1.2, "lengths_Å": {"B97–Cl100": 1.78, "B97–F89": 1.43, "Cl99–In17": 2.48}, "bonded_neighbours_Å": {"In17": "F68 2.04, F71 2.07, F69 2.07, F70 2.12, F73 2.12, Cl99 2.48", "F89": "B97 1.43, In21 2.18", "B97": "F89 1.43, Cl98 1.78, Cl100 1.78, Cl99 2.05", "Cl99": "B97 2.05, In17 2.48", "Cl100": "B97 1.78"}, "bader_charges_e": {"In17": 2.16, "F89": -0.85, "B97": 2.18, "Cl99": -0.58, "Cl100": -0.72, "sum over the atoms from the gas": 0.16}, "gap_eV": {"r²SCAN+rVV10": 2.52, "HSE06-D3(BJ)": 3.49}, "dipole_e_Å": -0.45, "other_bonds_since_the_reactants": "In17–Cl99 and F89–B97 formed, and In17–F89 parted"}, {"state": "the path's start", "is": "a minimum", "energy_eV": -0.43, "lengths_Å": {"Cl100–In22": 3.81, "B97–F91": 3.14, "B97–Cl100": 1.75, "F91–In22": 2.13}}, {"state": "saddle 1", "is": "a saddle", "energy_eV": -0.39, "lengths_Å": {"Cl100–In22": 2.99, "B97–F91": 2.2, "B97–Cl100": 1.78, "F91–In22": 2.22}, "angles_deg": {"B97–Cl100–In22": 95, "F91–In22–Cl100": 64, "Cl100–B97–F91": 90, "In22–F91–B97": 110}, "imaginary_wavenumber_per_cm": 55, "bonded_neighbours_Å": {"In22": "F74 2.08, F41 2.08, F88 2.09, F86 2.09, F42 2.10, F91 2.22, Cl100 2.99", "F91": "In24 2.12, In22 2.22", "B97": "Cl99 1.74, Cl98 1.74, Cl100 1.78", "Cl100": "B97 1.78, In22 2.99"}, "bader_charges_e": {"In22": 2.23, "F91": -0.75, "B97": 2.14, "Cl100": -0.69}, "gap_eV": {"r²SCAN+rVV10": 3.25, "HSE06-D3(BJ)": 4.25}, "dipole_e_Å": -0.01}, {"state": "intermediate 1", "is": "a minimum", "energy_eV": -1.15, "lengths_Å": {"Cl100–In22": 2.49, "B97–F91": 1.43, "B97–Cl100": 2.04, "F91–In22": 3.53}, "bonded_neighbours_Å": {"In22": "F41 2.06, F42 2.07, F86 2.07, F74 2.10, F88 2.11, Cl100 2.49", "F91": "B97 1.43, In24 2.18", "B97": "F91 1.43, Cl99 1.78, Cl98 1.79, Cl100 2.04", "Cl100": "B97 2.04, In22 2.49"}, "bader_charges_e": {"In22": 2.16, "F91": -0.85, "B97": 2.18, "Cl100": -0.58}, "gap_eV": {"r²SCAN+rVV10": 2.59, "HSE06-D3(BJ)": 3.56}, "dipole_e_Å": -0.41}, {"state": "saddle 2", "is": "a saddle", "energy_eV": -1.0, "lengths_Å": {"Cl100–In22": 2.39, "B97–F91": 1.35, "B97–Cl100": 3.0, "F91–In22": 4.67}, "angles_deg": {"B97–Cl100–In22": 133, "F91–In22–Cl100": 35, "Cl100–B97–F91": 79, "In22–F91–B97": 94}, "imaginary_wavenumber_per_cm": 29, "bonded_neighbours_Å": {"In22": "F41 2.07, F42 2.08, F86 2.11, F88 2.13, F74 2.13, Cl100 2.39", "F91": "B97 1.35, In24 2.42", "B97": "F91 1.35, Cl98 1.73, Cl99 1.73", "Cl100": "In22 2.39"}, "bader_charges_e": {"In22": 2.14, "F91": -0.85, "B97": 2.27, "Cl100": -0.62}, "gap_eV": {"r²SCAN+rVV10": 3.09, "HSE06-D3(BJ)": 4.06}, "dipole_e_Å": 0.03}, {"state": "intermediate 2", "is": "a minimum", "energy_eV": -1.25, "lengths_Å": {"Cl100–In22": 2.57, "B97–F91": 1.31, "B97–Cl100": 3.49, "F91–In22": 5.62}, "stiff_vibrations_per_cm": [1310], "bonded_neighbours_Å": {"In22": "F41 2.07, F42 2.08, F86 2.08, F74 2.09, F88 2.09, Cl100 2.57", "F91": "B97 1.31", "B97": "F91 1.31, Cl98 1.74, Cl99 1.74", "Cl100": "In24 2.54, In22 2.57"}, "bader_charges_e": {"In22": 2.17, "F91": -0.84, "B97": 2.27, "Cl100": -0.58}, "gap_eV": {"r²SCAN+rVV10": 3.84, "HSE06-D3(BJ)": 4.87}, "dipole_e_Å": 0.13, "other_bonds_since_the_reactants": "In24–Cl100 formed, and In24–F91 parted"}, {"state": "the path's end", "is": "a minimum", "energy_eV": -1.25, "lengths_Å": {"Cl100–In22": 2.57, "B97–F91": 1.32, "B97–Cl100": 3.32, "F91–In22": 5.42}, "bonded_neighbours_Å": {"In22": "F41 2.07, F42 2.08, F86 2.08, F74 2.09, F88 2.09, Cl100 2.57", "F91": "B97 1.32", "B97": "F91 1.32, Cl99 1.74, Cl98 1.74", "Cl100": "In24 2.54, In22 2.57"}, "bader_charges_e": {"In22": 2.17, "F91": -0.85, "B97": 2.27, "Cl100": -0.58}, "gap_eV": {"r²SCAN+rVV10": 3.68, "HSE06-D3(BJ)": 4.71}, "dipole_e_Å": 0.1, "other_bonds_since_the_reactants": "In24–Cl100 formed, and In24–F91 parted"}, {"state": "the surface after the step", "is": "a minimum", "lengths_Å": {"Cl100–In22": 2.55}, "bonded_neighbours_Å": {"In22": "F41 2.07, F42 2.08, F86 2.08, F74 2.10, F88 2.10, Cl100 2.55", "Cl100": "In24 2.53, In22 2.55"}, "bader_charges_e": {"In22": 2.16, "Cl100": -0.57}, "gap_eV": {"r²SCAN+rVV10": 3.77, "HSE06-D3(BJ)": 4.82}, "band_edges_from_the_vacuum_eV": {"r²SCAN+rVV10": {"highest_filled": -8.61, "lowest_empty": -4.83}, "HSE06-D3(BJ)": {"highest_filled": -9.32, "lowest_empty": -4.5}}, "dipole_e_Å": 0.0, "other_bonds_since_the_reactants": "In24–Cl100 formed"}, {"state": "the leaving gas", "is": "a molecule of BCl₂F", "lengths_Å": {"B97–F91": 1.31}, "stiff_vibrations_per_cm": [1323], "bonded_neighbours_Å": {"F91": "B97 1.31", "B97": "F91 1.31, Cl99 1.74, Cl98 1.74"}, "bader_charges_e": {"F91": -0.84, "B97": 2.27}, "homo_lumo_gap_eV": {"r²SCAN+rVV10": 6.59, "HSE06-D3(BJ)": 7.53}}]}, "structures": {"about": "Positions in Å of the reacting groups and the atoms that hold them, with the vacuum along +z. The minima and saddles are r²SCAN+rVV10's. The slab is periodic in its plane, so two bonded atoms may be printed a cell apart.", "the path's start": "In22 2.00 -0.09 14.91; In24 4.36 -2.50 14.87; F41 0.43 1.06 15.64; F42 1.40 0.66 13.07; F74 3.31 1.37 15.64; F86 3.46 -1.01 13.73; F88 0.47 -1.50 14.72; F91 3.19 -1.31 16.20; B97 1.53 -2.69 18.48; Cl98 1.52 -4.42 18.26; Cl99 2.79 -1.93 19.40; Cl100 0.22 -1.72 17.85", "saddle 1": "In22 1.98 -0.11 15.01; In24 4.40 -2.55 14.83; F41 0.37 1.09 15.56; F42 1.40 0.58 13.11; F74 3.30 1.37 15.64; F86 3.35 -1.10 13.77; F88 0.47 -1.53 14.92; F91 3.42 -1.28 16.22; B97 2.93 -1.12 18.36; Cl98 2.92 -2.82 18.73; Cl99 4.29 -0.12 18.80; Cl100 1.39 -0.32 17.93", "saddle 2": "In22 1.84 -0.07 15.08; In24 4.46 -2.68 14.92; F41 0.17 1.03 15.63; F42 1.49 0.59 13.13; F74 3.20 1.52 15.53; F86 3.51 -1.03 14.22; F88 0.34 -1.51 14.62; F91 5.00 -2.72 17.28; B97 5.02 -1.95 18.38; Cl98 4.27 -2.57 19.81; Cl99 5.94 -0.49 18.34; Cl100 2.41 -1.09 17.16", "the path's end": "In22 1.95 -0.05 14.98; In24 4.41 -2.55 14.92; F41 0.35 1.06 15.67; F42 1.38 0.62 13.10; F74 3.20 1.52 15.57; F86 3.41 -1.03 13.87; F88 0.45 -1.51 14.87; F91 6.67 -0.70 17.55; B97 5.96 -0.26 18.57; Cl98 5.51 -1.39 19.81; Cl99 5.55 1.43 18.67; Cl100 3.32 -1.23 16.80", "the deeper bound state": "In9 -3.91 -0.05 15.02; In22 1.97 -0.08 14.94; In24 4.38 -2.56 14.89; F41 0.30 0.93 15.65; F42 1.38 0.66 13.08; F74 3.07 1.61 15.50; F86 3.40 -1.05 13.80; F88 0.59 -1.65 14.65; F91 -1.59 -0.40 18.65; F92 -1.22 -1.59 16.76; B97 -1.97 -1.47 17.97; Cl98 -3.88 -1.03 17.29; Cl99 -2.11 -3.04 18.82; Cl100 3.33 -1.21 16.74"}, "notes_on_the_results": {"doubts": ["At saddle 2 none of the step's own bonds is clearly forming or breaking: each is either well beyond a bond's length or little changed by the unstable mode, in which Cl100 moves most. So it's either a very loose saddle or that of another motion on the way, such as a group's turning. Values that rest on it are this path's, and a better path may lie lower.", "DFT also followed a path whose top lies 0.59 eV lower. It was passed over for a side reaction or for its product, so there may be an easier way."]}, "run_times": ["search for a molecule's low forms with the learned potential OrbMol-v2, 2 runs (4 atoms): 10 to 11 s each on 8 vCPUs (AMD EPYC).", "search for the step's paths with the learned potential PET-MAD and D3(BJ) (100 atoms): 4,151 s on 16 vCPUs (AMD EPYC).", "r²SCAN+rVV10 relaxation, with the learned potential PET-MAD choosing the steps, 12 runs (96 to 100 atoms): 25 to 105 s each on 16 vCPUs (AMD EPYC, Intel Xeon).", "r²SCAN+rVV10 single point, with a search for lower electronic states, 18 runs (96 to 100 atoms): 42 to 99 s each on 16 vCPUs (AMD EPYC, Intel Xeon).", "r²SCAN+rVV10 relaxation of a molecule in the DFT code, with the learned potential PET-MAD choosing the steps, 3 runs (4 atoms): 17 to 18 s each on 8 vCPUs (AMD EPYC).", "r²SCAN+rVV10 single point of a molecule in the DFT code, with a search for lower electronic states, 5 runs (4 atoms): 17 to 38 s each on 8 vCPUs (AMD EPYC).", "r²SCAN+rVV10 search for saddles and their ends in the DFT code, with the learned potential PET-MAD choosing the steps (100 atoms): 3,186 s on 16 vCPUs (AMD EPYC).", "rev-vdW-DF2 single point of a molecule in the DFT code, with a search for lower electronic states, 4 runs (4 atoms): 12 to 36 s each on 8 vCPUs (AMD EPYC, Intel Xeon).", "RPBE single point of a molecule in the DFT code, with a search for lower electronic states, 4 runs (4 atoms): 7 to 18 s each on 8 vCPUs (AMD EPYC, Intel Xeon).", "HSE06-D3(BJ) single point of a molecule in the DFT code, with a search for lower electronic states, 4 runs (4 atoms): 13 to 36 s each on 8 vCPUs (AMD EPYC, Intel Xeon).", "ωB97M-V single point of a molecule in the DFT code, with a search for lower electronic states, 4 runs (4 atoms): 33 to 93 s each on 8 vCPUs (AMD EPYC, Intel Xeon).", "rev-vdW-DF2 single point, with a search for lower electronic states, 5 runs (96 to 100 atoms): 25 to 47 s each on 16 vCPUs (AMD EPYC, Intel Xeon).", "RPBE single point, with a search for lower electronic states, 5 runs (96 to 100 atoms): 19 to 86 s each on 16 vCPUs (AMD EPYC, Intel Xeon).", "HSE06-D3(BJ) single point, with a search for lower electronic states, 3 runs (96 atoms): 14 to 15 s each on one H200.", "ωB97M-V single point, with a search for lower electronic states, 2 runs (96 atoms): 20 to 21 s each on one H200.", "rev-vdW-DF2 single points on 6 structures in the DFT code, with a search for lower electronic states (100 atoms): 195 s on 16 vCPUs (AMD EPYC).", "RPBE single points on 6 structures in the DFT code, with a search for lower electronic states (100 atoms): 128 s on 16 vCPUs (AMD EPYC).", "HSE06-D3(BJ) single points on 6 structures in the DFT code, with a search for lower electronic states (100 atoms): 75 s on one H200.", "ωB97M-V single points on 6 structures in the DFT code, with a search for lower electronic states (100 atoms): 132 s on one H200.", "r²SCAN+rVV10 force constants by finite differences in the DFT code, 8 runs (96 to 100 atoms): 266 to 1,122 s each on 16 vCPUs (AMD EPYC, Intel Xeon).", "r²SCAN+rVV10 force constants by finite differences in the DFT code, 2 runs (4 atoms): 57 to 110 s each on 8 vCPUs (AMD EPYC, Intel Xeon).", "HSE06-D3(BJ) single point, with a search for lower electronic states (100 atoms): 247 s on 16 vCPUs (AMD EPYC).", "ωB97M-V single point, with a search for lower electronic states (100 atoms): 712 s on 16 vCPUs (AMD EPYC).", "search for bound states with the learned potential PET-MAD and D3(BJ) (100 atoms): 183 s on 16 vCPUs (AMD EPYC).", "HSE06-D3(BJ) single point, with a search for lower electronic states (100 atoms): 17 s on one H100.", "ωB97M-V single point, with a search for lower electronic states, 2 runs (96 to 100 atoms): 24 to 31 s each on one H100.", "search for low forms with the learned potential PET-MAD and D3(BJ) (96 atoms): 831 s on 16 vCPUs (AMD EPYC).", "r²SCAN+rVV10 relaxation of a molecule in the DFT code, with the learned potential OrbMol-v2 choosing the steps, 2 runs (4 atoms): 14 to 22 s each on 16 vCPUs (AMD EPYC)."]}